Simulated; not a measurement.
{"material": "amorphous HfSiO₄", "defect": "B in place of Si", "method": "These results are calculated by density functional theory, in the hybrid HSE06 unless a key names another functional. The film is modelled by 6 periodic cells, with no surface, which were chosen from 8 for a low energy, a wide gap and few dangling bonds. First the learned potential PET-MAD-S 1.6 quenched them from the melt at about 70 K/ps, with springs to keep hot anions from pairing. r²SCAN then aged each by keeping whichever of over 100 local disturbances lowered it, and r²SCAN+rVV10 relaxed it to zero stress. Plain r²SCAN then relaxed its atoms once more. Each site is a random Si atom of a cell. The film only relaxes about the defect, and isn't melted or annealed with it, so an impurity that was there during growth may be bonded otherwise. Our plane-wave PAW DFT code relaxed each charge at fixed volume and spin, first in r²SCAN (500 eV) from distorted starts and from the neighbouring charges' structures, and then in HSE06 (450 eV) from the best of those, at Γ. Spin–orbit coupling and zero-point motion are left out. Charged cells have Kumagai and Oba's correction, and vertical levels that of Gake et al., both in our own code, with the film's dielectric constants from perturbation theory in r²SCAN, at Γ in one to three of its cells.", "known_error": "In our tests, mostly on vacancies, H and main-group guests in oxides and nitrides, a site's thermodynamic level in HSE06 moved by 0.05 eV in VASP at the same structures (root mean square), by 0.2 in a cell four times as large, and by 0.2 with 60% more starts, which moved a mean of six sites by 0.1. Most hardly moved, and a few by 1 eV or more. Those starts moved HSE06's vertical levels by 0.4 eV, and formation energies in both HSE06 and r²SCAN by 0.2, apart from two sites in Si₃N₄. Where we compared them, HSE06's gaps of such cells lay from about 1.5 eV under measured ones (SiO₂ and AlN) to about 1 over (Nb₂O₅), so whether a level near an edge is in a real film's gap isn't settled.", "check_against_measurements": "In HSE06, eleven vertical levels in amorphous oxides were 0.9 eV from measured absorption, photoemission and detrapping energies (root mean square), which misses our bar of 0.6, though an absorption also has the attraction that these leave out. The error in a change was 1.2 eV, against 2.1 for predicting none. HSE06's thermodynamic levels in two silicate glasses failed against redox potentials in melts: under 80% of pairs were in order, and changes were worse than predicting none. A melt compensates each charge and these cells don't, and the errors follow the defect's charge, by about 1 eV for each unit.", "definitions": "A level is the Fermi level at which two relaxed charges are equal in energy, whatever barrier lies between them. A vertical level keeps the atoms of its first charge, and has no attraction between electron and hole. Each method's edges are its own highest filled and lowest empty levels of the same cell with nothing added. They can be tail states, and they and the film's own traps can lie on the miscoordinated atoms that a fast quench leaves. U is the level at which a charge gains an electron less that at which it loses one. It is given only at sites where every carrier is on or beside the defect, and the spin on the B changes in both steps with no bond between anions made or broken, so its mean needn't be the difference of the mean levels. A carrier counts as spread if under about half of it lies in a sphere of 15 atoms' volume. So small a cell can't hold a shallow, hydrogen-like state. A state with no unpaired electron is spin-restricted. Each method has its own state of each charge, which is the lowest that it found, except that one with a spread carrier has to be 0.7 eV lower to count, and one with a carrier trapped elsewhere 0.5 eV. Charges that weren't tried can be lower, as the film itself can trap further carriers. A bond is any contact within 0.45 Å of the covalent radii's sum that no third atom bridges at over 80°. Formation energies have the Fermi level at the method's own valence edge, and exchange atoms with α-rhombohedral B and Si. They leave out what the glass itself gained, where undoing the defect shows a gain. If the B held all the change, its formal valence would be the charge plus 4. An atom's spin or share is that in its Voronoi cell.", "charges_tried": ["0", "−1"], "site": "6 of 6", "place_angstrom": [2.75, 6.85, 0.89], "bonds_of_the_Si_that_was_there_in_r2scan": "O at 1.60, O at 1.60, O at 1.62, O at 1.67 Å", "the_host_cells_atoms_by_number_of_bonds_in_r2scan": {"Hf": {"5": 3, "6": 12, "7": 3}, "O": {"2": 36, "3": 36}, "Si": {"4": 18}}, "structure_before_relaxing_made_from_the_r2scan_host": {"lattice_angstrom": [[11.503, -0.005, 0.246], [-0.005, 11.708, -0.087], [0.246, -0.087, 11.244]], "positions_angstrom": {"Hf1": [4.73, 9.12, 5.4], "Hf2": [11.22, 11.03, 1.56], "Hf3": [3.26, 10.63, 8.06], "Hf4": [6.1, 2.56, 10.02], "Hf5": [11.15, 4.14, 5.41], "Hf6": [0.31, 0.24, 9.45], "Hf7": [7.0, 9.18, 3.42], "Hf8": [7.96, 3.81, 1.02], "Hf9": [5.01, 0.48, 4.88], "Hf10": [8.44, 10.36, 5.98], "Hf11": [10.75, 2.57, 1.66], "Hf12": [3.76, 6.9, 3.51], "Hf13": [0.2, 5.58, 2.58], "Hf14": [6.19, 4.19, 4.73], "Hf15": [1.15, 3.53, 7.86], "Hf16": [9.31, 4.44, 9.1], "Hf17": [8.78, 1.14, 3.91], "Hf18": [2.84, 3.65, 4.81], "O19": [5.08, 11.12, 8.54], "O20": [7.39, 2.62, 5.31], "O21": [8.07, 10.08, 10.47], "O22": [9.92, 3.2, 11.4], "O23": [4.56, 1.51, 2.3], "O24": [4.51, 2.45, 4.93], "O25": [8.38, 10.76, 4.04], "O26": [1.13, 10.72, 4.95], "O27": [1.14, 11.14, 7.56], "O28": [5.47, 7.88, 3.83], "O29": [8.85, 7.53, 6.06], "O30": [4.18, 7.17, 1.52], "O31": [2.45, 2.82, 10.64], "O32": [10.13, 10.99, 9.15], "O33": [10.37, 10.15, 6.42], "O34": [10.85, 6.95, 7.58], "O35": [1.98, 6.53, 2.33], "O36": [0.61, 4.25, 0.92], "O37": [5.68, 4.45, 6.58], "O38": [0.27, 2.0, 8.65], "O39": [9.81, 2.66, 5.28], "O40": [4.0, 8.75, 7.37], "O41": [4.64, 1.43, 10.72], "O42": [2.02, 6.72, 7.61], "O43": [6.63, 2.12, 0.71], "O44": [2.31, 2.56, 3.18], "O45": [0.53, 8.11, 9.31], "O46": [8.84, 2.58, 2.45], "O47": [6.76, 9.24, 5.72], "O48": [8.51, 5.93, 8.13], "O49": [2.34, 0.88, 1.07], "O50": [6.34, 3.58, 2.67], "O51": [1.36, 5.11, 4.4], "O52": [9.48, 10.23, 1.32], "O53": [10.56, 0.79, 2.93], "O54": [6.78, 1.02, 3.3], "O55": [6.97, 9.44, 1.51], "O56": [10.72, 6.71, 1.57], "O57": [3.85, 10.98, 6.02], "O58": [3.78, 7.14, 5.62], "O59": [7.65, 5.52, 4.67], "O60": [10.01, 5.72, 10.44], "O61": [7.64, 3.94, 10.27], "O62": [2.98, 5.41, 11.24], "O63": [4.44, 6.16, 8.07], "O64": [8.8, 0.68, 6.1], "O65": [1.87, 8.01, 0.22], "O66": [6.29, 0.24, 6.39], "O67": [1.07, 8.8, 6.71], "O68": [2.98, 0.01, 3.55], "O69": [2.47, 0.39, 9.62], "O70": [3.12, 4.03, 7.05], "O71": [11.27, 0.98, 0.4], "O72": [0.74, 10.19, 10.8], "O73": [3.01, 9.03, 3.99], "O74": [6.84, 1.36, 8.74], "O75": [4.89, 3.74, 9.03], "O76": [7.73, 10.74, 7.99], "O77": [4.26, 5.01, 4.05], "O78": [1.16, 2.95, 5.82], "O79": [8.34, 5.67, 1.42], "O80": [8.46, 7.83, 3.58], "O81": [10.28, 5.95, 4.47], "O82": [1.17, 4.69, 9.47], "O83": [10.96, 4.36, 7.49], "O84": [5.42, 10.47, 3.91], "O85": [8.8, 7.98, 0.19], "O86": [8.98, 8.61, 8.41], "O87": [11.08, 3.72, 3.33], "O88": [8.7, 2.96, 7.78], "O89": [1.09, 10.15, 2.43], "O90": [2.82, 9.36, 9.46], "Si91": [2.98, 1.28, 2.51], "Si92": [8.6, 2.3, 6.36], "Si93": [3.53, 7.18, 7.22], "Si94": [1.56, 8.88, 10.3], "Si95": [0.46, 10.25, 6.33], "Si96": [6.07, 2.03, 2.23], "Si97": [6.41, 0.03, 7.99], "Si98": [9.26, 7.24, 7.6], "Si99": [3.07, 1.34, 10.81], "Si100": [0.71, 7.64, 7.78], "Si101": [1.84, 4.31, 10.87], "Si102": [9.43, 6.55, 0.59], "Si103": [4.55, 4.57, 7.71], "Si104": [8.79, 6.67, 4.64], "Si105": [8.82, 10.08, 9.07], "Si106": [8.27, 9.43, 0.6], "Si107": [2.06, 10.32, 3.7], "B108": [2.75, 6.85, 0.89]}}, "gap_in_hse06_ev": 5.85, "gap_in_r2scan_ev": 4.68, "levels": [{"charges": "0/−1", "above_valence_edge_in_hse06_ev": 1.53, "below_conduction_edge_in_hse06_ev": 4.33, "above_valence_edge_in_r2scan_ev": 0.79, "notes_on_hse06": ["Here the spin changes on the atoms beside the B, and hardly on the B itself."]}], "vertical_levels": [{"from_charge": "0", "to_charge": "−1", "above_valence_edge_in_hse06_ev": 3.43, "below_conduction_edge_in_hse06_ev": 2.43}, {"from_charge": "−1", "to_charge": "0", "above_valence_edge_in_hse06_ev": 0.06, "below_conduction_edge_in_hse06_ev": 5.79}], "states_in_hse06": [{"charge": "0", "unpaired_electrons": 1, "carriers": "on or beside the defect", "lowest_of_the_charges_tried_at_fermi_levels": "below 1.53 eV", "formation_energy_in_r2scan_ev": 3.65, "bonds_of_the_added_B": "O at 1.41, O at 1.43, O at 1.51, O at 1.51 Å", "atoms_with_most_spin": [{"atom": "O30", "spin": 0.91, "from_the_added_atom_angstrom": 1.5, "bonds": "B at 1.51, Hf at 2.30 Å"}], "other_minima": [{"uncorrected_energy_over_this_in_hse06_ev": 0.13, "unpaired_electrons": 1}], "unpaired_electrons_tried_in_either_method": [1], "starts": {"HSE06": 4, "r²SCAN": 10}, "largest_force_ev_per_angstrom": 0.046, "relaxed_positions_of_atoms_that_moved_over_0.15_angstrom": {"O28": [5.35, 7.87, 3.72], "O30": [4.03, 7.14, 1.29], "O31": [2.6, 2.89, 10.81], "O34": [10.78, 6.93, 7.79], "O40": [3.85, 8.75, 7.32], "O45": [0.7, 8.08, 9.37], "O62": [2.92, 5.57, 11.35], "O65": [1.95, 7.99, 0.35], "O67": [0.91, 8.75, 6.72], "O74": [6.76, 1.43, 8.64], "O90": [2.94, 9.41, 9.58], "Si94": [1.7, 8.84, 10.41]}}, {"charge": "−1", "unpaired_electrons": 0, "lowest_of_the_charges_tried_at_fermi_levels": "above 1.53 eV", "formation_energy_in_r2scan_ev": 4.44, "correction_included_in_hse06_ev": 0.23, "bonds_of_the_added_B": "O at 1.35, O at 1.39, O at 1.39 Å", "unpaired_electrons_tried_in_either_method": [0], "starts": {"HSE06": 3, "r²SCAN": 8}, "largest_force_ev_per_angstrom": 0.016, "relaxed_positions_of_atoms_that_moved_over_0.15_angstrom": {"Hf12": [3.61, 6.94, 3.38], "O19": [5.18, 11.03, 8.61], "O30": [3.94, 7.08, 1.41], "O35": [1.74, 6.83, 2.77], "O64": [8.66, 0.66, 6.04], "O65": [1.99, 7.81, 0.18], "O66": [6.19, 0.45, 6.54], "O72": [0.82, 10.08, 10.87], "O74": [6.96, 1.25, 8.93], "O90": [2.93, 9.36, 9.57], "Si94": [1.68, 8.78, 10.36], "B108": [2.9, 6.84, 0.58]}}]}